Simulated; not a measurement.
{"formula": "BaSrCu2O4", "space_group": "P4/mmm", "property": "relaxed structure and formation energy", "method": {"name": "r²SCAN+U (U = 3 eV on Cu)", "program": "dft", "known_error": "On oxides, oxysalts and halides of mono- and divalent Cu in our tests, each left out of the fit of its elements' energies, it missed measured formation enthalpies by 0.02 eV per atom on average. Its competing phases and elements may have used any of our builds. Put on one zero, their energies agreed within 0.13 meV per atom in nine of ten, but about one magnetic run in fifty ended in another state."}, "notes": ["A learned potential took the relaxation's first steps, and DFT finished it. No distortion of lower symmetry was looked for, except any that an order of spins or orbitals brings, so the crystal may be unstable against one.", "The hull is built from a list of measured and predicted phases of these elements, in the same method. Most of those were relaxed by a learned potential and then loosely by DFT, which in a few left the potential's cell as it was.", "The energies of the metals with a U, and of O₂, F₂ and Cl₂, each have a shift that is fitted to measured formation enthalpies.", "The formation energy is relative to bcc Ba, fcc Sr (ferromagnetic in r²SCAN, unlike the real metal; the moments lower that metal by about 8 meV per Sr atom), Cu's fitted energy and O₂'s fitted energy.", "Our list of phases has no other structure of this formula, so none was compared.", "The relaxed crystal is itself among the listed phases, one from the Materials Project.", "Its gap is called direct or indirect in the zone of the magnetic cell, which is twice as large as the crystal's primitive cell and folds its bands.", "In our tests on ten oxides and oxychlorides of divalent Cu, the gap in r²SCAN with a U missed measured ones by 0.4 eV on average, and was from 1.0 too narrow to 0.4 too wide.", "r²SCAN+U can choose the wrong magnetic order, or give one to a crystal that really has none."], "caution": "Some of these results are doubtful; see the notes after them.", "values": {"formation_energy_eV_per_atom": -1.917, "energy_above_hull_meV_per_atom": 37, "band_gap_eV": 0.57, "gap_is_direct": false, "least_direct_gap_eV": 1.19, "density_g_per_cm3": 6.11, "volume_Å3_per_atom": 14.14, "magnetic_order": "antiferromagnetic", "kind_of_order_is_decided_in_this_method": true, "net_moment_μB_per_formula_unit": 0.0, "dimensions_of_bonding": 3, "is_polar": false, "nearest_neighbours_Å": {"Cu–O": 1.98, "Sr–O": 2.6, "Ba–O": 2.76}, "neighbours": {"Ba": "8 O at 2.76 Å [distorted BaO₈ cube]", "Sr": "8 O at 2.60 Å [SrO₈ cube]", "Cu": "4 O at 1.98 Å [CuO₄ square]", "O": "2 Cu at 1.98 Å (178° apart), 2 Sr at 2.60 Å and 2 Ba at 2.76 Å"}, "shortest_distances_of_other_pairs_Å": {"Sr–Cu": 3.25, "Cu–Cu": 3.33, "Ba–Cu": 3.41, "Ba–Sr": 3.62, "Ba–Ba": 3.95, "Sr–Sr": 3.95}, "lowest_mixture_of_other_formulas": [{"formula": "BaCuO2", "space_group": "Cmcm", "share_of_atoms": 0.5, "formation_energy_eV_per_atom": -1.914, "structure_is_from": "the Materials Project"}, {"formula": "SrCuO2", "space_group": "Cmcm", "share_of_atoms": 0.5, "formation_energy_eV_per_atom": -1.993, "structure_is_from": "the Materials Project"}], "energy_above_that_mixture_meV_per_atom": 37}, "structure": {"cell": {"a": 3.953, "c": 7.239}, "sites": [["Ba", "1a", 0, 0, 0], ["Sr", "1b", 0, 0, 0.5], ["Cu", "2h", 0.5, 0.5, 0.2698], ["O", "4i", 0, 0.5, 0.266]], "relaxed_in": "r²SCAN+U (U = 3 eV on Cu)", "before_relaxation": {"source": "a calculated one from the Materials Project", "space_group": "P4/mmm", "cell": {"a": 3.984, "c": 7.348}, "sites": [["Ba", "1a", 0, 0, 0], ["Sr", "1b", 0, 0, 0.5], ["Cu", "2h", 0.5, 0.5, 0.2706], ["O", "4i", 0, 0.5, 0.2667]]}}, "notes_on_the_results": {"notes": ["Through its 8 O, Ba shares faces with 2 Sr, edges with 4 Ba and 8 Cu, and corners with 8 Sr. Through its 8 O, Sr shares faces with 2 Ba, edges with 4 Sr and 8 Cu, and corners with 8 Ba. Through its 4 O, Cu shares edges with 4 Ba and 4 Sr, and corners with 4 Cu (Cu–O–Cu 178°).", "Occupations of the d shells' natural orbitals, out of 1 for each spin, with U = 3 eV on Cu: Cu, majority 1.00 × 3, 0.97 × 2 and minority 1.00 × 3, 0.97, 0.48.", "The electrons with a U may settle in several states, and this is the lowest that a search found in this cell."]}, "run_times": {"relaxation_and_ground_state": ["The learned potential PET-MAD, first guess at the structure, which DFT may not use (8 atoms): 12 s on 4 vCPUs (AMD EPYC).", "r²SCAN+U single point, 26 runs: from 5 s (8 atoms, 72 k-points, spin-polarised) to 95 s (8 atoms, 810 k-points, spin-polarised) on 4 vCPUs, summing to 12 min.", "r²SCAN+U single point, 2 runs (16 atoms, 144 k-points, spin-polarised, light settings): 11 to 22 s each on 16 vCPUs (Intel Xeon).", "r²SCAN+U search for the lowest filling of the orbitals, 4 runs (spin-polarised, light settings): from 7 s (16 atoms, 18 k-points) to 40 s (8 atoms, 32 k-points) on 4 vCPUs, summing to 92 s.", "r²SCAN+U relaxation, 6 runs (spin-polarised): from 13 s (8 atoms, 384 k-points, 5 steps) to 72 s (8 atoms, 384 k-points, 6 steps) on 4 vCPUs, summing to 3.7 min.", "r²SCAN+U single point with band energies, 2 runs (16 atoms, 245 k-points, spin-polarised): 69 s (bands at 26 k-points) and 81 s (bands at 80 k-points) on 4 vCPUs (Intel Xeon).", "Together these used 90 vCPU-minutes."]}}